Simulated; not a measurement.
{"material": "amorphous Ni₅₄Ti₂₇Mo₁₉", "nominal_atomic_percent": {"Mo": 19.0, "Ni": 54.0, "Ti": 27.0}, "how_its_cells_were_made": "The learned potential PET-MAD-S 1.6 cooled 6 melts of about 100 atoms (starting temperature 1700 to 2000 K) at 13 to 15 K/ps, with its pressure corrected to DFT's, to 45% of their starting temperature, and then to 300 K in a few ps. VASP, in r²SCAN at one k-point, without spin, then relaxed each glass's atoms and volume at 0 K. So fast a quench leaves more disorder than a real glass has, and the composition may really crystallise or unmix.", "cell": "Number 1 of 6. One cell's values scatter about the glass's.", "atoms_in_the_cell": {"Mo": 19, "Ni": 54, "Ti": 27}, "structure": {"method": "A learned potential's quench, relaxed in r²SCAN by VASP.", "cubic_cell_side_angstrom": 10.942, "positions_angstrom": {"Mo": [[7.4, 6.79, 6.09], [5.91, 5.64, 4.45], [2.81, 4.98, 7.8], [7.35, 4.25, 6.41], [1.11, 2.48, 0.48], [9.33, 1.39, 1.58], [3.95, 2.71, 0.34], [0.56, 10.78, 1.49], [5.81, 5.04, 10.9], [9.28, 0.51, 7.86], [2.04, 0.51, 10.38], [9.82, 0.72, 10.23], [5.24, 3.83, 8.76], [3.17, 4.93, 10.47], [7.94, 2.86, 9.05], [4.5, 7.27, 0.53], [6.92, 1.9, 6.92], [6.59, 6.52, 2.15], [9.7, 9.2, 0.6]], "Ni": [[10.49, 3.76, 4.79], [4.19, 10.1, 4.06], [0.66, 4.09, 6.95], [4.64, 0.54, 6.28], [9.11, 7.29, 9.3], [8.28, 5.34, 10.66], [8.34, 9.29, 5.34], [3.02, 0.39, 1.92], [2.09, 6.88, 1.01], [0.48, 1.78, 3.33], [9.13, 6.23, 1.82], [0.18, 7.97, 2.23], [6.96, 0.64, 9.42], [8.4, 4.92, 3.96], [9.43, 2.86, 6.78], [4.68, 9.44, 7.88], [6.54, 3.08, 4.26], [2.46, 2.07, 6.86], [6.49, 2.5, 0.04], [6.92, 1.55, 2.2], [7.08, 5.63, 8.62], [5.18, 5.73, 6.93], [9.75, 3.42, 10.72], [2.57, 2.81, 2.47], [9.71, 5.56, 6.06], [7.9, 10.61, 3.12], [1.1, 8.5, 7.07], [0.98, 0.23, 8.05], [3.2, 7.39, 7.16], [4.2, 3.67, 4.04], [1.54, 10.45, 4.09], [5.62, 3.72, 2.12], [0.25, 8.34, 4.66], [8.71, 0.57, 5.54], [3.59, 9.54, 0.21], [2.68, 2.77, 9.11], [0.83, 4.55, 9.71], [6.9, 8.06, 8.16], [1.27, 8.83, 0.1], [2.6, 9.45, 8.92], [7.56, 10.61, 0.63], [8.1, 8.53, 2.15], [5.79, 9.46, 10.03], [8.29, 9.59, 9.38], [2.05, 6.62, 3.41], [4.75, 1.65, 2.88], [1.5, 4.82, 1.64], [10.86, 5.85, 3.57], [3.51, 5.86, 5.2], [0.3, 6.44, 8.16], [4.41, 7.56, 3.37], [10.67, 10.16, 6.13], [2.65, 8.33, 4.95], [6.57, 8.49, 4.09]], "Ti": [[9.05, 7.33, 4.02], [6.89, 10.22, 7.26], [2.57, 8.92, 2.42], [10.88, 9.15, 9.15], [1.86, 4.04, 4.5], [10.12, 10.34, 3.66], [2.61, 10.27, 6.5], [9.54, 7.98, 6.98], [4.56, 1.06, 8.62], [5.11, 0.5, 0.46], [4.53, 3.28, 6.32], [0.37, 1.57, 5.77], [0.19, 2.44, 8.67], [9.46, 4.95, 8.45], [5.69, 9.38, 2.04], [3.82, 5.33, 2.35], [4.95, 8.29, 5.82], [10.49, 3.88, 2.29], [10.71, 6.37, 0.05], [4.92, 7.0, 8.95], [3.01, 1.36, 4.44], [6.24, 0.49, 4.53], [2.17, 7.18, 9.42], [8.78, 2.27, 4.04], [1.1, 6.43, 5.82], [7.89, 3.88, 1.73], [7.27, 7.69, 10.8]]}}, "density": {"method": "The volume that VASP's r²SCAN gave after the learned potential's quench.", "known_error": "Against 31 measured amorphous metals it was 3% high on average, and its root-mean-square error in a change was 9%.", "g_per_cm3": 7.97}, "resistivity": {"method": "Calculated by the Kubo–Greenwood formula, in r²SCAN without spin, by our plane-wave PAW DFT code, at 500 eV on a shifted 3×3×3 mesh. The formula's delta function is broadened to a half-width of 0.1 eV at 1/e of its height. The conductivity is averaged over the axes. The structure is VASP's relaxed one, with no thermal motion, so the temperature enters only by the Fermi function. Spin–orbit coupling, localisation beyond the cell, and a real sample's impurities, voids and surfaces are left out.", "known_error": "It narrowly missed our bar on 93 measured amorphous metals with under 40% of Mn, Fe and Co. It was about 10% low on average, and the root-mean-square error of the logarithm was 26% (32% among films), against 53% for one constant. By a split made afterwards, the 71 that are based on transition metals give 21% against 28%, with 83% of clearly different pairs in the right order, where our bar is 85%. All ten that measure over 300 µΩ cm came out at 0.4 to 0.7 of that. Only one of the 93 held nitrogen, and none was a boride or phosphide of an early transition metal.", "cautions": ["Some of these results are doubtful; see the notes after them."], "at_300_k_microohm_cm": 169.0, "at_other_broadenings_microohm_cm": {"0.05 eV": 171.0, "0.2 eV": 161.0, "0.4 eV": 151.0}, "notes_on_the_results": {"cautions": ["In this cell, the program found no broadening at which the conductivity is level at 300 K.", "Among the checked alloys that were calculated at 100 to 200 µΩ cm, one constant did as well as this method (22%), so a small difference from another such alloy may not be real."]}}, "density_of_states": {"method": "Our sums over the same levels, in r²SCAN without spin, by our plane-wave PAW DFT code, each broadened by exp(−x²/s²) with s = 0.15 eV, and counting both spins.", "known_error": "It wasn't checked against measurements. A measured Sommerfeld coefficient is larger than the bare one, by the electrons' coupling to vibrations and spins.", "at_the_fermi_level_per_ev_and_atom": 0.82}, "run_times": ["r²SCAN ground state and Kubo–Greenwood sums in our DFT code (100 atoms): 301 s on 16 vCPUs (AMD EPYC)."]}